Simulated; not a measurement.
{"formula": "Ta2NbSb", "space_group": "Ama2", "property": "relaxed structure and formation energy", "method": {"name": "r²SCAN", "program": "dft", "known_error": "On compounds other than oxides and halides in our tests, it missed measured formation enthalpies by 0.06 eV per atom and volumes by 1.6% on average. Its competing phases and elements may have used any of our builds. Put on one zero, their energies agreed within 0.13 meV per atom in nine of ten, but about one magnetic run in fifty ended in another state."}, "notes": ["A learned potential took the relaxation's first steps, and DFT finished it. No distortion of lower symmetry was looked for, except any that an order of spins or orbitals brings, so the crystal may be unstable against one.", "The values with spin–orbit coupling rest on a further run, with no atom moved. All the others leave it out.", "The hull is built from a list of measured and predicted phases of these elements, in the same method. Most of those were relaxed by a learned potential and then loosely by DFT, which in a few left the potential's cell as it was.", "In our tests the cohesive energies of 22 transition metals missed by 0.4 eV per atom on average, and a compound carries its elements' errors in proportion.", "The states at the Fermi level are averaged over about 0.1 eV.", "A label such as Ta1 counts that element's sites, in the structure's order.", "The formation energy is relative to bcc Ta, bcc Nb and rhombohedral Sb.", "Our list of phases has no other structure of this formula, so none was compared."], "values": {"formation_energy_eV_per_atom": -0.229, "energy_above_hull_meV_per_atom": 1, "cohesive_energy_eV_per_atom": 6.45, "band_gap_eV": 0.0, "states_at_fermi_level_per_eV_per_atom": 0.31, "unenhanced_sommerfeld_coefficient_mJ_per_K2_per_mol_of_atoms": 0.73, "density_g_per_cm3": 13.06, "volume_Å3_per_atom": 18.33, "magnetic_order": "none", "formation_energy_with_spin_orbit_eV_per_atom": -0.233, "band_gap_with_spin_orbit_eV": 0.0, "states_at_fermi_level_with_spin_orbit_per_eV_per_atom": 0.28, "dimensions_of_bonding": 3, "is_polar": true, "nearest_neighbours_Å": {"Ta–Nb": 2.63, "Ta–Ta": 2.64, "Nb–Sb": 2.94}, "neighbours": {"Ta1": "6 Ta (2 at 2.64, 2 at 3.21 and 2 at 3.24 Å), 4 Sb at 2.95 Å and 4 Nb (2 at 3.22 and 2 at 3.24 Å)", "Ta2": "4 Nb (1 at 2.63, 1 at 2.64 and 2 at 3.23 Å), 4 Sb at 2.95 Å and 6 Ta (2 at 3.21, 2 at 3.23 and 2 at 3.24 Å)", "Nb": "8 Ta (2 at 2.63 to 2.64 and 6 at 3.22 to 3.24 Å), 4 Sb (2 at 2.94 and 2 at 2.95 Å) and 2 Nb at 3.24 Å", "Sb": "4 Nb (2 at 2.94 and 2 at 2.95 Å) and 8 Ta at 2.95 Å [icosahedron]"}, "lowest_mixture_of_other_formulas": [{"formula": "Ta3Sb", "space_group": "Pm-3n", "share_of_atoms": 0.667, "formation_energy_eV_per_atom": -0.164, "structure_is_from": "the Materials Project"}, {"formula": "Nb3Sb", "space_group": "Pm-3n", "share_of_atoms": 0.333, "formation_energy_eV_per_atom": -0.364, "structure_is_from": "the Materials Project"}], "energy_above_that_mixture_meV_per_atom": 1}, "structure": {"cell": {"a": 5.282, "b": 7.451, "c": 7.452}, "sites": [["Ta", "4a", 0, 0, 0], ["Ta", "4b", 0.25, 0.1245, 0.3725], ["Nb", "4b", 0.25, 0.3743, 0.1229], ["Sb", "4b", 0.25, 0.2489, 0.7486]], "relaxed_in": "r²SCAN", "before_relaxation": {"source": "a calculated one from the Open Quantum Materials Database", "space_group": "Ama2", "cell": {"a": 5.304, "b": 7.488, "c": 7.489}, "sites": [["Ta", "4a", 0, 0, 0], ["Ta", "4b", 0.25, 0.1249, 0.374], ["Nb", "4b", 0.25, 0.3746, 0.1244], ["Sb", "4b", 0.25, 0.25, 0.7495]]}}, "notes_on_the_results": {"notes": ["The relaxed crystal is itself among the listed phases, one from OQMD.", "No lower state came from starting with parallel spins."]}, "run_times": {"relaxation_and_ground_state": ["The learned potential PET-MAD, first guess at the structure, which DFT may not use (8 atoms): 7 s on 4 vCPUs (Intel Xeon).", "r²SCAN single point, 5 runs (8 atoms): from 17 s (240 k-points, light settings) to 49 s (600 k-points) on 4 vCPUs (Intel Xeon), summing to 2.4 min.", "r²SCAN relaxation (8 atoms, 250 k-points, 5 steps): 12 s on 16 vCPUs (Intel Xeon).", "r²SCAN single point with band energies, 2 runs (8 atoms, 288 k-points): 12 s (bands at 263 k-points) and 26 s (bands at 795 k-points) on 16 vCPUs (Intel Xeon).", "r²SCAN single point with band energies, 2 runs (8 atoms, 288 k-points): 24 s (bands at 28 k-points) and 26 s (bands at 34 k-points) on 4 vCPUs (Intel Xeon).", "r²SCAN single point with density of states (8 atoms, 128 k-points, 1,024-point k-mesh for the density of states): 29 s on 4 vCPUs (Intel Xeon).", "r²SCAN+SOC single point with density of states (8 atoms, 128 k-points, 1,024-point k-mesh for the density of states): 31 s on 16 vCPUs (Intel Xeon).", "Together these used 37 vCPU-minutes."]}}